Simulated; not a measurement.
{"formula": "LiCuVO4", "space_group": "Imma", "property": "Bader charges", "method": {"name": "r²SCAN+U (U = 3 eV on Cu and 1 eV on V), with Bader's analysis of the density", "program": "our DFT code", "known_error": "In our tests on over 100 crystals, our DFT code's and VASP's mean charges of an element differed by 0.01 e in the median, and by about 0.3 e at most, in perchlorates, where our DFT code's match a calculation with all the electrons."}, "notes": ["Sites are numbered by element in the order of the structure's list, and are given only where an element's atoms differ by 0.05 e or more.", "A Bader charge is not an oxidation state: in a salt it's usually smaller, and in an alloy it also counts how the atoms share the space.", "Our own script averages the atoms' charges, and gives any maximum of the density on a bond between two like atoms of a non-metal or metalloid to those atoms.", "The remaining notes are on the crystal's structure and ground state.", "In our tests on ten oxides and oxychlorides of divalent Cu, the gap in r²SCAN with a U missed measured ones by 0.4 eV on average, and was from 1.0 too narrow to 0.4 too wide.", "r²SCAN+U can choose the wrong magnetic order, or give one to a crystal that really has none."], "caution": "The crystal's structure or ground state is in some doubt; see the notes after the results.", "values": {"mean_charges_e": {"Li": 0.91, "Cu": 1.27, "V": 2.27, "O": -1.11}, "charges_of_unlike_sites_e": {"O1": -1.15, "O2": -1.08}, "mean_basin_volumes_Å3": {"Li": 3.0, "Cu": 9.0, "V": 7.4, "O": 12.9}}, "structure": {"cell": {"a": 5.759, "b": 5.647, "c": 8.741}, "sites": [["Li", "4a", 0, 0, 0], ["Cu", "4c", 0.25, 0.25, 0.25], ["V", "4e", 0, 0.25, 0.6334], ["O", "8h", 0, 0.0121, 0.2508], ["O", "8i", 0.2359, 0.25, 0.5228]], "relaxed_in": "r²SCAN+U (U = 3 eV on Cu and 1 eV on V)", "starting_structure": "a calculated one from the Materials Project"}, "ground_state": {"method": "r²SCAN+U", "program": "our DFT code", "energy_above_hull_meV_per_atom": 1, "magnetic_order": "antiferromagnetic"}, "notes_on_the_results": {"notes": ["The remaining notes are on the crystal's structure and ground state.", "The crystal's relaxation moved far from the starting structure.", "Learned potentials relaxed some other structures of this formula and put them higher, and DFT didn't calculate them, so one may still be lower."]}, "run_times": {"this_property": ["Our DFT code, r²SCAN+U single point with Bader charges (28 atoms, 160 k-points, spin-polarised): 92 s on 16 vCPUs (AMD EPYC)."]}}